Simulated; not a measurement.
{"formula": "CaAu2F8", "space_group": "I422", "property": "refractive index and optical absorption", "method": {"name": "r²SCAN by independent particles, moved to HSE06's gap, without excitons, local fields, phonons or spin–orbit coupling", "program": "dft", "known_error": "In our tests on 54 crystals with direct gaps over 1.2 eV, it missed the refractive index measured below the gap by 3% on average, while Abbe numbers were about a quarter too high, and absorption near the edge was often only half the measured."}, "notes": ["If p, d or f levels of Au form a band edge, spin–orbit coupling mixes them, which can brighten a weak or forbidden transition, though not one that parity forbids.", "If this gap lies between the filled and the empty d levels of Au, excitations within that shell can absorb light far below it.", "The onsets share the error of HSE06's gap. In our one test on a compound with trivalent Cu, Ag or Au, the mixed-valent AgO, HSE06's gap was a few tenths of an eV narrower than the measured one, though it often overstates other metals' gaps between d levels.", "Coordinates of k are in the reciprocal axes of the conventional cell.", "The remaining notes are on the crystal's structure and ground state.", "In our tests on compounds of Rh, Ir, Pd, Pt or Au with oxygen or a halogen, the gap in r²SCAN was typically 30 to 50% narrower than HSE06's, which may itself be too wide."], "caution": "The crystal's structure or ground state is in some doubt; see the notes after the results.", "values": {"refractive_index_at_long_wavelengths": 1.64, "electronic_permittivity": 2.69, "refractive_index_at_589_nm": 1.66, "refractive_index_at_589_nm_by_polarisation": {"across c": 1.62, "along c": 1.74}, "birefringence_at_long_wavelengths": 0.104, "birefringence_at_589_nm": 0.113, "abbe_number": 41, "onset_of_direct_absorption_at_1_per_μm_eV": 4.53, "onset_above_band_gap_eV": 0.34, "onset_of_direct_absorption_at_10_per_μm_eV": 6.64, "direct_absorption_at_589_nm_per_μm": 0, "efficiency_of_an_ideal_solar_cell_0.5_μm_thick_by_direct_absorption_percent": 0.0}, "structure": {"cell": {"a": 5.62, "c": 10.505}, "sites": [["Ca", "2a", 0, 0, 0], ["Au", "4d", 0, 0.5, 0.25], ["F", "16k", 0.1642, 0.3173, 0.8793]], "relaxed_in": "r²SCAN", "starting_structure": "a calculated one, made by putting other elements into a structure from the Materials Project or the Crystallography Open Database and relaxing it with the learned potential PET-OMat"}, "ground_state": {"method": "r²SCAN", "program": "dft", "energy_above_hull_meV_per_atom": 15, "magnetic_order": "none"}, "notes_on_the_results": {"notes": ["Every transition is moved up by 1.64 eV, which makes the least direct gap 4.19 eV, as in HSE06. That is also its band gap.", "The transition across r²SCAN's least direct gap, at the zone-boundary point k = (0.5, 0.5, 0), is forbidden or nearly so: its Kane energy 2|p|²/m is under 0.01 eV. No transition at that point up to 3.0 eV higher has a mean Kane energy of 1 eV.", "Direct absorption that is under 1 per μm, but can still matter in a thick piece, begins at the least direct gap of 4.19 eV.", "The polarisations' onsets lie close together: their spread, from where one reaches 1 per μm to where all do, is 0.01 eV.", "Up to 11 eV, the mean ε₂, smoothed, has peaks of 0.39 at 5.0 eV, 2.0 at 6.9 eV and 7.1 at 7.7 eV.", "In hindsight, the test on AgO probably shows no error of HSE06's.", "The remaining notes are on the crystal's structure and ground state.", "The crystal lies 15 meV per atom above another structure of this formula, one built by analogy with a form of CdAu₂F₈, in space group P4/mcc."]}, "run_times": {"this_property": ["HSE06 single point with band energies (11 atoms, 75 k-points, bands at 4 k-points): 29 s on 16 vCPUs (AMD EPYC).", "r²SCAN single point with independent-particle optics, 2 runs (11 atoms, 5×5×5 k-mesh): 16 s (1 k-point for the optics, 24 empty bands) and 2.6 min (41 empty bands) on 4 vCPUs.", "Together these used 19 vCPU-minutes."]}}